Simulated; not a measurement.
{"film": "amorphous In–Ga oxide (In:Ga = 2:1)", "defect": "one H in an oxygen vacancy", "method": "Plane-wave PAW DFT in VASP 6.6.1, with the potentials In_d, Ga_d_GW, Zn, O and H, at 450 eV, in a periodic amorphous cell of about 72 metal atoms, made self-consistent at the one k-point (¼, ¼, ¼). Each run begins with a rough one in PBEsol, which in a charged cell gives a BRMIX warning, as it starts from neutral atoms. Every run is a single point at a structure that r²SCAN relaxed in our DFT code, in a cell that a learned potential had quenched. A defect's structure is a minimum from a search about one site. It needn't be the lowest there, nor its charge the stable one. The cell has one defect for about 100 O, and a uniform background cancels any charge. Its O are matched to the perfect film's by the least movement, which also names any vacant site, and a distance from the defect is from the nearest of that site and its H. r²SCAN and LAK are meta-GGAs, and HSE06 is a screened hybrid. A quadrupole coupling, as NMR sees it, is C_Q = eQV_zz/h, where V_zz is the largest principal value in size of the electric field gradient at the nucleus, with the atoms at rest and no spin. η is that tensor's asymmetry, from 0 to 1, and near 1 the sign of C_Q means little. Q is 2.85783 for ²H, −25.58 for ¹⁷O, 772 for ¹¹⁵In, 107 for ⁷¹Ga and 122 for ⁶⁷Zn, in mb (Pyykkö, Mol. Phys. 116, 1328, 2018), the last good to 8%. The cores are frozen, so their polarisation is left out. The atoms described are any H, any hydroxyl's O, the nearest metal to any H on metal and, where electrons are trapped, the nearby metal or pair of metals whose spheres gain most s electrons in r²SCAN. Beside an H, those must also match the metals that hold the electrons in our DFT code. If that leaves no O or no metal, the most changed one is added, which is that within 4 Å whose 1s level the defect moves most, up or down. In, Ga and Zn count as bonded to O within 2.65, 2.35 and 2.5 Å, and to H within 2.45, 2.2 and 2.25, and H to O within 1.3.", "film's_making": "The film is modelled by 8 cubic, periodic and stoichiometric cells of 180 atoms, with no surface and no hydrogen of their own. A learned potential cooled each from a melt, at 10 K/ps from 1,900 to 700 K, at no pressure. r²SCAN relaxed the cells to zero pressure, though a cube keeps a shear stress of about 1 GPa, and aged them: it put a vacancy (neutral, and +2) or a proton at each O, or a hydride beside each metal atom, relaxed, undid that and relaxed again, and kept any form that was over 0.04 eV lower with no O–O or metal–metal bond. A wider search can still find lower ones. A sputtered or ALD film isn't made so, and its structure may differ.", "known_errors": "Against PySCF's r²SCAN with all electrons in 11 small molecules, the gradients at In, Ga and Zn were on average 10 to 12% too small with the usual potentials, and 2 to 4% with semicore ones, which free the next s and p shells. With either they were about 4% too small at O, and 3% too large at H. In four cells of amorphous InGaZnO₄, semicore potentials raised In's by 10%, Ga's by 9% and Zn's by 4%. No value here is corrected for that. In five defects' cells with the usual potentials, a cutoff of 600 eV or four k-points moved an element's in r²SCAN by under 1% on average. No larger cell was tried, and no second code has repeated a film.", "lab_check": "Against seven measured couplings of Zn, Ga and O in crystalline oxides and hydroxides, r²SCAN's median miss was 20%, which misses our bar of 15%, LAK's 20% and HSE06's 18%. r²SCAN's were 20 to 26% too small at three Ga, 43% at the one Zn, and up to 17% too large at three O. With semicore potentials, which we tried afterwards, its median miss was 18%. We found none at In or H, or in a film.", "series": "Quadrupole couplings: single H atoms in oxygen vacancies in amorphous In–Ga oxide (In:Ga = 2:1)", "cell": {"name": "cell 7, site 137", "atoms_with_no_defect": "In48 Ga24 O108", "side_Å": 13.21, "film's_density_g/cm³": 6.44}, "charge": "+1", "hydrogen_is": "H on metal", "metals_about_the_vacant_site_in_the_perfect_film": "In4", "atoms_within_4_Å_of_the_defect_or_described_below,_by_their_numbers_in_this_cell,_xyz_in_Å": "the vacant site: 0.18 -0.28 0.29; H 179: 0.00 0.00 0.00; In 11: -1.05 1.08 1.30; In 24: 0.80 -1.43 -1.32; O 123: 2.00 -0.03 1.62; In 27: 1.82 1.42 0.08; In 16: 0.93 -1.93 2.06; O 136: -2.26 -0.01 -1.23; O 93: 0.90 -2.91 0.16; O 139: 0.32 2.61 0.94; O 149: 2.70 -0.11 -1.21; O 156: -1.83 -2.41 0.58; O 100: 0.46 -0.37 -3.09; O 111: -2.14 -0.41 2.42; Ga 51: -2.63 -1.79 -0.94; O 74: -1.12 -2.48 -1.92; In 20: -1.45 0.38 -3.07; O 126: 1.67 2.32 -1.88; O 81: -0.32 1.39 3.35; O 151: -3.05 1.84 1.19; O 178: -0.55 -2.96 3.00; O 77: -1.12 2.42 -2.87; O 112: 1.12 -1.05 4.04; Ga 68: 3.68 -0.87 2.02; O 119: 2.90 -2.55 2.08; In 40: 1.81 0.87 3.73", "nuclei": [{"nucleus": "²H of atom 179", "is": "an H on metal", "neighbours_(and_how_many_O_each_metal_has)": "In at 1.99 Å (4 O), In at 2.11 Å (5 O), In at 2.31 Å (5 O); nearest O at 2.57 and 2.57 Å", "C_Q_MHz": {"r²SCAN": 0.039, "LAK": 0.041, "HSE06": 0.041}, "η": {"r²SCAN": 0.37, "LAK": 0.37, "HSE06": 0.36}}, {"nucleus": "¹⁷O of atom 123", "is": "the most changed O within 4 Å", "neighbours_(and_how_many_O_each_metal_has)": "Ga at 1.93 Å (4 O), In at 2.11 Å (5 O), In at 2.23 Å (5 O), In at 2.31 Å (6 O)", "from_the_defect_Å": 2.26, "in_the_perfect_film": "Ga at 1.85 Å (4 O), In at 2.07 Å (6 O), In at 2.18 Å (6 O), In at 2.39 Å (6 O)", "moved_from_there_Å": 0.38, "in_the_perfect_film_in_r²SCAN": {"C_Q_MHz": 2.38, "η": 0.52}, "C_Q_MHz": {"r²SCAN": 2.73, "LAK": 2.62, "HSE06": 2.78}, "η": {"r²SCAN": 0.51, "LAK": 0.48, "HSE06": 0.55}}, {"nucleus": "¹¹⁵In of atom 11", "is": "the nearest metal to an H on metal", "neighbours": "O at 2.08, 2.13, 2.16 and 2.20 Å; H at 1.99 Å; nearest metal Ga at 3.04 Å", "from_the_defect_Å": 1.99, "in_the_perfect_film": "O at 2.09, 2.12, 2.13, 2.18 and 2.21 Å; nearest metal Ga at 3.02 Å", "moved_from_there_Å": 0.04, "in_the_perfect_film_in_r²SCAN": {"C_Q_MHz": -205, "η": 0.98}, "C_Q_MHz": {"r²SCAN": -254, "LAK": -251, "HSE06": -271}, "η": {"r²SCAN": 0.2, "LAK": 0.21, "HSE06": 0.18}}], "other_atoms_within_4_Å": {"columns": "the atom (and its neighbours), its distance from the defect in Å, C_Q in MHz in the perfect film in r²SCAN, the same here in r²SCAN, LAK and HSE06, and η here in r²SCAN", "rows": ["In 24 (5 O and 1 H, was 6 O) 2.08 -226 -262 -262 -278 0.38", "In 27 (5 O and 1 H, was 6 O) 2.31 143 213 211 223 0.18", "In 16 (5 O, was 6 O) 2.54 92 320 317 335 0.59", "O 136 (In2Ga) 2.57 4.26 4.04 3.83 4.16 0.49", "O 93 (In4) 2.73 2.82 3.66 3.50 3.77 0.66", "O 139 (In2Ga) 2.79 4.64 4.91 4.54 5.10 0.46", "O 149 (In3Ga) 2.94 3.48 3.28 3.11 3.44 0.53", "O 156 (In2Ga) 2.94 4.80 4.15 3.86 4.35 0.50", "O 100 (In3) 3.14 3.66 3.73 3.45 3.92 0.46", "O 111 (In2Ga2) 3.15 1.93 2.09 1.99 2.13 0.71", "Ga 51 (4 O) 3.32 22.5 23.9 24.1 24.7 0.61", "O 74 (In2Ga2) 3.33 3.58 3.46 3.23 3.58 0.81", "In 20 (4 O) 3.42 -151 -155 -152 -164 0.50", "O 126 (In3Ga) 3.42 3.35 3.39 3.16 3.58 0.31", "O 81 (In2Ga) 3.52 -3.39 3.21 3.00 3.39 0.94", "O 151 (In3Ga) 3.75 1.97 2.03 1.90 2.10 0.71", "O 178 (In3) 3.88 4.38 4.38 4.10 4.60 0.48", "O 77 (In2Ga) 3.92 5.39 5.42 4.94 5.68 0.05", "O 112 (In2Ga) 3.94 5.56 5.29 4.93 5.50 0.57", "Ga 68 (4 O) 3.95 -20.1 -23.9 -23.9 -25.0 0.89", "O 119 (In2Ga) 3.97 5.21 5.03 4.72 5.26 0.73", "In 40 (6 O) 3.98 -233 -237 -236 -249 0.46"]}, "run_times": ["r²SCAN ground state, with core levels and field gradients, in VASP, 2 runs (180 atoms): 745 to 881 s each on 16 vCPUs (AMD EPYC).", "LAK ground state, with core levels and field gradients, in VASP (180 atoms): 880 s on 16 vCPUs (AMD EPYC).", "HSE06 ground state, with core levels and field gradients, in VASP (180 atoms): 3,812 s on 16 vCPUs (AMD EPYC)."]}